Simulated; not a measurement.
{"formula": "Ag2Cr2GeS6", "space_group": "C2/m", "property": "surface energy and band edges", "of": {"face": "(1 3 -1)", "termination": "3 S, with Ag2Cr2Ge at 0.52 Å beneath it as cut"}, "method": {"name": "r²SCAN on a slab, with HSE06 for the band edges that are marked so", "program": "dft", "known_error": "Magnets with a gap are untested, and on ten faces of other crystals ionisation energies were on average 0.8 eV too low in r²SCAN and 0.4 eV off in HSE06, and up to 1.7 and 1.1 too low."}, "notes": ["The slab was started in the crystal's magnetic order, and no other was tried at the face.", "The moments are sizes, for each element's outermost atoms, however deep those lie. Each is within a sphere whose radius is about 0.4 of its atom's shortest bond, so a change in that bond at the face changes the value by that alone.", "The cut breaks 5.0 Cr–S (2.38 to 2.43 Å) and 2.5 Ge–S (2.40 Å) bonds per nm², for the two new faces together.", "The slab's atoms weren't shaken in DFT, so any distortion that orders the orbitals at the face may have been missed. In our tests with a U on six faces whose ions have a choice of orbitals, shaking lowered two surface energies, by 12 and 23%.", "The slab is bare and stoichiometric. A learned potential (PET-OMat) chose its cut and starting positions, from which r²SCAN relaxed it, with its middle held. A reconstruction may have been missed.", "The remaining notes are on the crystal's structure and ground state.", "r²SCAN can choose the wrong magnetic order, or give one to a crystal that really has none."], "caution": "Some of these results are doubtful; see the notes after them.", "structure": {"cell": {"a": 6.087, "b": 10.418, "c": 7.274, "beta": 98.67}, "sites": [["Ag", "4g", 0, 0.1601, 0], ["Cr", "4h", 0, 0.3409, 0.5], ["Ge", "2c", 0, 0, 0.5], ["S", "4i", 0.3583, 0, 0.6863], ["S", "8j", 0.1359, 0.1687, 0.3215]], "relaxed_in": "r²SCAN", "starting_structure": "a calculated one from the Alexandria database", "slab": {"atoms": 132, "thickness_A": 17.1, "surface_cell": {"a": 9.8, "b": 16.68, "gamma": 102.0}}}, "values": {"surface_energy_J_per_m2": 0.37, "ionisation_energy_eV": 5.96, "electron_affinity_eV": 4.49, "ionisation_energy_hse06_eV": 6.31, "electron_affinity_hse06_eV": 4.23, "gap_at_face_eV": 1.47, "tensile_surface_stress_averaged_over_directions_N_per_m": 0.5, "outer_atoms_move_out_from_slab_middle_A": {"S": -0.22}, "moment_within_spheres_of_topmost_atoms_μB": {"Cr": 2.69}, "their_moment_within_spheres_in_the_crystal_μB": {"Cr": 2.66}}, "ground_state": {"method": "r²SCAN", "program": "dft", "energy_above_hull_meV_per_atom": 38, "magnetic_order": "antiferromagnetic"}, "notes_on_the_results": {"notes": ["Relaxing forms new Ag–S bonds of 2.41 Å.", "It moves Ag atoms by up to 1.9 Å, so the values are of a face that has rearranged, and may no longer end as it was cut.", "The surface stress isn't converged with thickness: a thinner slab gives 0.2 N/m.", "The remaining notes are on the crystal's structure and ground state.", "Without a U, the gap in r²SCAN of a compound with moments on an open d shell can be several times too narrow."]}, "run_times": {"this_property": ["The learned potential PET-OMat, first guess at the structure, which DFT may not use (22 atoms): 14 s on 4 vCPUs (AMD EPYC).", "The learned potential PET-OMat, screening and relaxations of candidate slabs, 4 runs: from 85 s (at most 96 atoms, 1 face) to 6.0 min (at most 96 atoms, 12 faces) on 16 vCPUs (AMD EPYC), summing to 14 min.", "r²SCAN relaxation in a fixed cell, 8 runs (spin-polarised, cell with vacuum): from 67 s (44 atoms, 6 k-points, 8 steps) to 5.2 min (88 atoms, 8 k-points, 7 steps) on 16 vCPUs, summing to 20 min.", "r²SCAN single point, 17 runs (spin-polarised): from 8 s (22 atoms, 32 k-points) to 3.2 min (132 atoms, 6 k-points, cell with vacuum) on 16 vCPUs, summing to 18 min.", "r²SCAN single point with band energies, 4 runs (spin-polarised, cell with vacuum): from 2.1 min (66 atoms, 8 k-points, bands at 17 k-points) to 7.2 min (132 atoms, 6 k-points, bands at 14 k-points) on 16 vCPUs, summing to 17 min.", "r²SCAN single point with band energies (22 atoms, 18 k-points, bands at 1 k-point, spin-polarised): 19 s on 4 vCPUs (AMD EPYC).", "HSE06 single point with band energies (22 atoms, 18 k-points, bands at 3 k-points, spin-polarised): 51 s on 16 vCPUs (AMD EPYC).", "HSE06 single point, 4 runs (spin-polarised, cell with vacuum): from 2.6 min (44 atoms, 4 k-points) to 15 min (66 atoms, 6 k-points) on 16 vCPUs, summing to 28 min.", "Together these used 26 vCPU-hours.", "These runs were for 4 cuts of its faces together."]}}